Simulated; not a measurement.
{"formula": "MnTa2O6", "space_group": "P4_2/mnm", "property": "Bader charges", "method": {"name": "r²SCAN+U (U = 1.7 eV on Mn), with Bader's analysis of the density", "program": "our DFT code", "known_error": "In our tests on over 100 crystals, our DFT code's and VASP's mean charges of an element differed by 0.01 e in the median, and by about 0.3 e at most, in perchlorates, where our DFT code's match a calculation with all the electrons."}, "notes": ["A Bader charge is not an oxidation state: in a salt it's usually smaller, and in an alloy it also counts how the atoms share the space.", "Our own script averages the atoms' charges, and gives any maximum of the density on a bond between two like atoms of a non-metal or metalloid to those atoms.", "The values leave out spin–orbit coupling.", "The remaining notes are on the crystal's structure and ground state.", "In our tests on oxides of divalent Mn or Ni, the gap in r²SCAN with a U was mostly too narrow, by up to 1.8 eV.", "r²SCAN+U can choose the wrong magnetic order, or give one to a crystal that really has none."], "values": {"mean_charges_e": {"Mn": 1.6, "Ta": 3.05, "O": -1.28}, "mean_basin_volumes_Å3": {"Mn": 9.7, "Ta": 9.0, "O": 13.1}}, "structure": {"cell": {"a": 4.78, "c": 9.316}, "sites": [["Mn", "2a", 0, 0, 0], ["Ta", "4e", 0, 0, 0.3324], ["O", "4f", 0.315, 0.315, 0], ["O", "8j", 0.2929, 0.2929, 0.3182]], "relaxed_in": "r²SCAN+U (U = 1.7 eV on Mn)", "starting_structure": "a guess, made by putting other elements into another crystal's structure, and relaxing or resizing it with learned potentials"}, "ground_state": {"method": "r²SCAN+U", "program": "our DFT code", "energy_above_hull_meV_per_atom": 10, "magnetic_order": "antiferromagnetic"}, "notes_on_the_results": {"notes": ["The remaining notes are on the crystal's structure and ground state.", "The crystal's relaxation began in space group P2_1/c with 18 atoms in the primitive cell, and ended within 0.03 Å of the higher symmetry of space group P4_2/mnm.", "The crystal lies 10 meV per atom above another structure of this formula, a measured one (COD 8103683) in space group Pbcn."]}, "run_times": {"this_property": ["Our DFT code, r²SCAN+U single point with Bader charges (36 atoms, 90 k-points, spin-polarised): 51 s on 16 vCPUs (AMD EPYC)."]}}